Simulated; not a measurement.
{"formula": "TlUS3", "space_group": "Pm-3m", "property": "band gap", "method": {"name": "HSE06, without phonons or spin–orbit coupling", "program": "dft", "known_error": "We have no test on such magnets, and in our tests on four magnetic dioxides of actinides HSE06 missed the measured gap by 0.3 eV on average."}, "notes": ["Whether the gap is direct is judged in the zone of the magnetic cell, which is twice as large as the crystal's primitive cell and folds its bands.", "Spin–orbit coupling, which is left out, may narrow this gap.", "In our tests on 202 insulators with thallium, it took 0.15 eV off the gap in the median, and up to 1.0.", "HSE06 with spin–orbit coupling isn't set up here for magnets.", "The remaining notes are on the crystal's structure and ground state.", "A partly filled 5f shell has several states in r²SCAN, and a calculation can end in one that is up to 0.1 eV per atom above the lowest, with another gap and another ranking of the magnetic orders.", "The ground state's moments on uranium are the spins alone, without the orbital moments that spin–orbit coupling brings. The real moments on uranium, and their order, may be quite different, or they may vanish.", "r²SCAN puts the filled 5f levels of uranium too high and the empty ones too low, so the real gap may be much wider than r²SCAN's.", "r²SCAN+rVV10 can choose the wrong magnetic order, or give one to a crystal that really has none."], "structure": {"cell": {"a": 5.164}, "sites": [["Tl", "1a", 0, 0, 0], ["U", "1b", 0.5, 0.5, 0.5], ["S", "3c", 0, 0.5, 0.5]], "relaxed_in": "r²SCAN+rVV10", "starting_structure": "a calculated one, made by putting other elements into a structure from the Materials Project or the Crystallography Open Database and relaxing it with the learned potential PET-OMat"}, "values": {"band_gap_eV": 1.62, "gap_type": "direct", "least_direct_gap_eV": 1.62, "band_gap_with_spin_orbit_eV": null}, "ground_state": {"method": "r²SCAN+rVV10", "program": "dft", "energy_above_hull_meV_per_atom": 56, "band_gap_eV": 1.06, "magnetic_order": "antiferromagnetic"}, "run_times": {"this_property": ["HSE06 single point with band energies, 2 runs (10 atoms, 3×3×3 k-mesh, bands at 3 k-points, spin-polarised): 55 s to 4.7 min each on 16 vCPUs.", "PBEsol+U single point, 3 runs (10 atoms, 2×2×2 k-mesh, spin-polarised): 9 to 11 s each on 4 vCPUs (Intel Xeon), summing to 31 s.", "PBEsol+U search for the lowest filling of the orbitals (10 atoms, 2×2×2 k-mesh, spin-polarised, light settings): 30 s on 4 vCPUs (Intel Xeon).", "Together these used 94 vCPU-minutes."]}}